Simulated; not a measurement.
{"subject": "A step of wet etching: the Ge–O bond of Ge(OH)₃–OGe(OH)₃, attacked in water by NH₂OH, by its O, with 3 further water molecules", "context": "The cluster is a free molecule that stands for one site of GeO₂, with no lattice to hold it. The etchant is met in hydroxylamine strippers. Clusters and etchants are crossed systematically, so this needn't be a workable etch, and one step's rate isn't a film's etch rate.", "cluster_smiles": "[OH][Ge]([OH])([OH])[O:2][Ge:1]([OH])([OH])[OH]", "etchant_smiles": "[OH:3]N", "numbered_atoms": "1 is the centre, 2 leaves it, and 3 or an atom like it attacks. Protons on N, O, S and halogens are free to move, so the names are of the starting forms.", "total_charge": 0, "method": {"search": "A learned potential (OrbMol-v2), with a correction for the solvent that we fitted to DFT, searched at random for the complexes, intermediates and saddles, with protons passing directly or by way of the other molecules. It kept only paths on which the named etchant breaks the named bond, though a water may bind the centre too, and which leave the cluster's other bonds whole. So an attack by another of the molecules, on another bond or on a capping group may be faster. Most of that search ran on a quicker network that we taught to copy the potential, which then refined the lowest. All structures are closed shells, so no path by way of radicals, or of the solid's own electrons and holes, was searched.", "structures_and_vibrations": "B3LYP-D4 in PySCF, in a C-PCM continuum of water with SMD's radii (but at least 2 Å for metals), then converged the lowest candidates, followed each saddle downhill to both its ends by relaxations in short steps, and gave the vibrations, by differences of its forces. Its basis is def2-SVP on H to F, and def2-TZVP on heavier atoms without the main groups' f functions, with diffuse functions on N, chalcogens and halogens. Every structure, vibration and energy here is from DFT or beyond. ", "energies": "Final energies are single points by PySCF, in the def2-TZVPD basis with density fitting, in SMD's continuum of water at 25 °C, with SMD18's radii for Br and I and at least 2 Å for each metal. Elements past Kr have def2's scalar-relativistic core potentials, and there is no other relativity, no spin–orbit coupling and no counterpoise correction. The second continuum is C-PCM, with 1.2 times the van der Waals radii (1.32 Å for H, and at least 2.4 Å for metals) and no surface tensions. The values in a vacuum are on the same structures. There most ions with two or more negative charges don't bind their last electrons, which only the basis holds in. CCSD(T) is a composite estimate of its basis limit in a vacuum, with ωB97M-V's solvation energy added: Hartree–Fock in quadruple zeta, MP2's correlation extrapolated from triple and quadruple zeta (both by PySCF), and Psi4's DLPNO-CCSD(T) less its local MP2 in triple zeta, with its normal cut-offs, but for a tight one on pairs and looser ones on triples. The bases are jun-cc-pV(n+d)Z for H, B to F and Al to Cl, cc-pwCVnZ for the d block, and aug-cc-pwCVnZ less its highest diffuse shell for the heavier p block, with core potentials from Cu on. The d block's outer cores and the heavier p block's d shells are correlated, and other cores are frozen. On 14 small reactions of ours, the local approximation was 0.014 eV (0.6% of their mean size) from canonical CCSD(T) on average, and at most 0.04 eV (3%), and bound every complex a little too weakly.", "charges_and_bond_orders": "Charges, Wiberg's bond orders (both in intrinsic atomic orbitals) and frontier levels are ωB97M-V's in SMD. Atoms are numbered by their lines in that point's own structure, and angles are in degrees.", "free_energies": "A free energy adds to each method's energy the zero-point and thermal terms of a rigid rotor and harmonic oscillator, with Grimme's free-rotor entropy for soft modes, at 1 mol/L. Each state is the lowest arrangement that was found for it, with no symmetry number or entropy of conformers, so values are for one bond. Changes of conformer and of hydrogen bonds, the moves of protons away from an intermediate's centre or within the reactants' and products' complexes, and a metal's uptake of water are all taken to be fast.", "barriers_and_rates": "The barrier is the largest rise in free energy along the path, from the separate reactants, their complex, or any intermediate that is reached before that rise's top. B3LYP-D4, with estimated thermal terms, judges which minima off the path are so reached. But where such a minimum seemed deep enough to raise the barrier, and its way in lay within about 30 kJ/mol of that top, ωB97M-V at 25 °C settles it for all methods. Every method's barrier is along the path that is lowest by ωB97M-V, which needn't be its own lowest. Rates are Eyring's, with no tunnelling or recrossing. The continuum is that of pure water at 25 °C at every temperature, which is a rough stand-in for a hot or concentrated bath, and its own entropy is counted in the energy. Bringing molecules together costs a gas's entropy here, so a barrier from the separate reactants probably grows too fast with temperature, by roughly 15 kJ/mol in 100 K, and these rates give no reliable activation energy."}, "known_errors": "These calculations missed their check against measurements, in every method. On 31 measured rates of molecules in water, ωB97M-V's barriers are 13 kJ/mol (17%) off on average, which is over a hundredfold in rate. It orders 49 of 53 clearly different pairs of molecules' rates rightly, but its differences are about as far off as the measured ones are large. Against 19 etch rates of Si, Ge and their compounds, each taken as one site's barrier, it's 27 kJ/mol (30%) off, and orders only 16 of 21 clear pairs rightly, so it doesn't predict selectivities. Its 22 activation energies are 30 kJ/mol (51%) too low on average. No molecule tested an oxidation, fluoride's attack on Si, or any bond of Si or Ge but Si–O, and nothing tested HfO₂, ZrO₂, a low-k film or any III–V compound but AlN. In our own tests, three new searches in place of the one, with an earlier and less thorough way of following them up, moved 102 barriers by 4 kJ/mol (6%) on average, 13 of them by over 10, and by at most 26. Converging and vibrating the structures again in a triple-zeta basis on every atom moved 21 smaller cases' barriers by 1.2 kJ/mol (1.4%) on average, and by at most 4. The forces leave out the grid's response. Adding it, on a finer grid, moved 34 structures' free energies by 0.3 kJ/mol on average (0.4% of a typical barrier), and by at most 3.", "separate_reactants": {"about": "The zero of every level is the cluster alone at 1 mol/L, and the etchant together with its waters at 1 mol/L, each in the continuum.", "cluster": {"centre": "Ge6", "centre's_charge": 1.8, "centre's_neighbours": [{"atoms": "Ge6–O5", "group": "O(Ge), which leaves", "length_ang": 1.78, "bond_order": 0.73, "charge": -0.94, "hydrogen_bonds_accepted": 0}, {"atoms": "Ge6–O7", "group": "OH", "length_ang": 1.769, "bond_order": 0.79, "charge": -0.87, "hydrogen_bonds_accepted": 0, "angle_from_the_leaving_atom": 110}, {"atoms": "Ge6–O8", "group": "OH", "length_ang": 1.774, "bond_order": 0.78, "charge": -0.88, "hydrogen_bonds_accepted": 0, "angle_from_the_leaving_atom": 110}, {"atoms": "Ge6–O9", "group": "OH", "length_ang": 1.768, "bond_order": 0.79, "charge": -0.87, "hydrogen_bonds_accepted": 0, "angle_from_the_leaving_atom": 111}], "highest_filled_eV": -11.494, "lowest_empty_eV": 0.254}, "etchant_with_its_waters": {"molecules": "H₃NO + 3 H₂O", "highest_filled_eV": -10.059}}, "mechanism": "associative: the centre takes a new group, and the bond breaks afterwards", "lowest_path_found": [{"point": "the reactants' complex", "molecules": "Ge₂H₆O₇ + H₃NO + 3 H₂O", "free_energy_at_25_C_kJ_per_mol": {"ωB97M-V": 10.2, "PBE0-D3(BJ)": 4.4, "r²SCAN-D4": 1.3, "LC-ωPBE-D3(BJ)": 13.4, "ωB97M-V in C-PCM": 17.7}, "energy_without_thermal_terms_by_ωB97M-V_kJ_per_mol": -66.8, "centre": "Ge6", "centre's_charge": 1.78, "centre's_neighbours": [{"atoms": "Ge6–O5", "group": "O(Ge), which leaves", "length_ang": 1.785, "bond_order": 0.71, "charge": -0.93, "hydrogen_bonds_accepted": 1}, {"atoms": "Ge6–O7", "group": "OH", "length_ang": 1.755, "bond_order": 0.84, "charge": -0.88, "hydrogen_bonds_accepted": 0, "angle_from_the_leaving_atom": 109}, {"atoms": "Ge6–O8", "group": "OH", "length_ang": 1.762, "bond_order": 0.81, "charge": -0.89, "hydrogen_bonds_accepted": 0, "angle_from_the_leaving_atom": 112}, {"atoms": "Ge6–O9", "group": "OH", "length_ang": 1.789, "bond_order": 0.73, "charge": -0.84, "hydrogen_bonds_accepted": 1, "angle_from_the_leaving_atom": 109}]}, {"point": "saddle 1", "what": "Between the two ends of its descents, Ge6–O10 forms.", "unstable_mode_per_cm": "114i", "that_mode_mostly_changes": ["Ge6–O10"], "free_energy_at_25_C_kJ_per_mol": {"ωB97M-V": 29.7, "PBE0-D3(BJ)": 26.4, "r²SCAN-D4": 20.5, "LC-ωPBE-D3(BJ)": 31.0, "ωB97M-V in C-PCM": 29.1}, "energy_without_thermal_terms_by_ωB97M-V_kJ_per_mol": -41.2, "centre": "Ge6", "centre's_charge": 1.77, "centre's_neighbours": [{"atoms": "Ge6–O5", "group": "O(Ge), which leaves", "length_ang": 1.762, "bond_order": 0.75, "charge": -0.94, "hydrogen_bonds_accepted": 0}, {"atoms": "Ge6–O7", "group": "OH", "length_ang": 1.782, "bond_order": 0.75, "charge": -0.85, "hydrogen_bonds_accepted": 1, "angle_from_the_leaving_atom": 109}, {"atoms": "Ge6–O8", "group": "OH", "length_ang": 1.768, "bond_order": 0.79, "charge": -0.87, "hydrogen_bonds_accepted": 0, "angle_from_the_leaving_atom": 120}, {"atoms": "Ge6–O9", "group": "OH", "length_ang": 1.793, "bond_order": 0.72, "charge": -0.84, "hydrogen_bonds_accepted": 1, "angle_from_the_leaving_atom": 102}, {"atoms": "Ge6–O10", "group": "O(N)", "length_ang": 2.814, "bond_order": 0.08, "charge": -0.7, "hydrogen_bonds_accepted": 2, "angle_from_the_leaving_atom": 82}], "other_imaginary_modes_counted_as_real_per_cm": ["10i"]}, {"point": "intermediate 1", "what": "an adduct", "molecules": "Ge₂H₉NO₈ + 3 H₂O", "free_energy_at_25_C_kJ_per_mol": {"ωB97M-V": 6.6, "PBE0-D3(BJ)": 7.9, "r²SCAN-D4": -4.7, "LC-ωPBE-D3(BJ)": 11.1, "ωB97M-V in C-PCM": 5.8}, "energy_without_thermal_terms_by_ωB97M-V_kJ_per_mol": -74.4, "centre": "Ge6", "centre's_charge": 1.72, "centre's_neighbours": [{"atoms": "Ge6–O5", "group": "O(Ge), which leaves", "length_ang": 1.799, "bond_order": 0.68, "charge": -0.95, "hydrogen_bonds_accepted": 0}, {"atoms": "Ge6–O7", "group": "OH", "length_ang": 1.809, "bond_order": 0.71, "charge": -0.88, "hydrogen_bonds_accepted": 0, "angle_from_the_leaving_atom": 111}, {"atoms": "Ge6–O8", "group": "OH", "length_ang": 1.801, "bond_order": 0.73, "charge": -0.88, "hydrogen_bonds_accepted": 0, "angle_from_the_leaving_atom": 123}, {"atoms": "Ge6–O9", "group": "OH", "length_ang": 1.86, "bond_order": 0.61, "charge": -0.86, "hydrogen_bonds_accepted": 1, "angle_from_the_leaving_atom": 93}, {"atoms": "Ge6–O10", "group": "O(N)", "length_ang": 2.013, "bond_order": 0.42, "charge": -0.6, "hydrogen_bonds_accepted": 1, "angle_from_the_leaving_atom": 91}]}, {"point": "saddle 2", "what": "Between the two ends of its descents, H21 moves from O14 to O5.", "unstable_mode_per_cm": "629i", "that_mode_mostly_changes": ["O5–H21", "O14–H21"], "free_energy_at_25_C_kJ_per_mol": {"ωB97M-V": 52.6, "PBE0-D3(BJ)": 49.3, "r²SCAN-D4": 34.6, "LC-ωPBE-D3(BJ)": 56.0, "ωB97M-V in C-PCM": 54.9}, "energy_without_thermal_terms_by_ωB97M-V_kJ_per_mol": -17.5, "centre": "Ge6", "centre's_charge": 1.71, "centre's_neighbours": [{"atoms": "Ge6–O5", "group": "O(Ge), which leaves", "length_ang": 1.999, "bond_order": 0.43, "charge": -0.87, "hydrogen_bonds_accepted": 1}, {"atoms": "Ge6–O7", "group": "OH", "length_ang": 1.795, "bond_order": 0.74, "charge": -0.87, "hydrogen_bonds_accepted": 0, "angle_from_the_leaving_atom": 89}, {"atoms": "Ge6–O8", "group": "OH", "length_ang": 1.814, "bond_order": 0.69, "charge": -0.86, "hydrogen_bonds_accepted": 1, "angle_from_the_leaving_atom": 86}, {"atoms": "Ge6–O9", "group": "OH", "length_ang": 1.821, "bond_order": 0.68, "charge": -0.84, "hydrogen_bonds_accepted": 2, "angle_from_the_leaving_atom": 87}, {"atoms": "Ge6–O10", "group": "O(N)", "length_ang": 1.888, "bond_order": 0.59, "charge": -0.66, "hydrogen_bonds_accepted": 0, "angle_from_the_leaving_atom": 178}], "other_changing_bonds": [{"atoms": "O5–H21", "length_ang": 1.226, "bond_order": 0.4}, {"atoms": "O14–H21", "length_ang": 1.197, "bond_order": 0.43}]}, {"point": "intermediate 2", "what": "an adduct", "molecules": "Ge₂H₉NO₈ + 3 H₂O", "free_energy_at_25_C_kJ_per_mol": {"ωB97M-V": 43.4, "PBE0-D3(BJ)": 44.4, "r²SCAN-D4": 33.3, "LC-ωPBE-D3(BJ)": 48.2, "ωB97M-V in C-PCM": 37.0}, "energy_without_thermal_terms_by_ωB97M-V_kJ_per_mol": -25.8, "centre": "Ge6", "centre's_charge": 1.73, "centre's_neighbours": [{"atoms": "Ge6–O5", "group": "OH(Ge), which leaves", "length_ang": 2.072, "bond_order": 0.35, "charge": -0.81, "hydrogen_bonds_accepted": 0}, {"atoms": "Ge6–O7", "group": "OH", "length_ang": 1.791, "bond_order": 0.75, "charge": -0.88, "hydrogen_bonds_accepted": 0, "angle_from_the_leaving_atom": 88}, {"atoms": "Ge6–O8", "group": "OH", "length_ang": 1.803, "bond_order": 0.7, "charge": -0.85, "hydrogen_bonds_accepted": 1, "angle_from_the_leaving_atom": 83}, {"atoms": "Ge6–O9", "group": "OH", "length_ang": 1.799, "bond_order": 0.73, "charge": -0.85, "hydrogen_bonds_accepted": 1, "angle_from_the_leaving_atom": 86}, {"atoms": "Ge6–O10", "group": "O(N)", "length_ang": 1.874, "bond_order": 0.61, "charge": -0.65, "hydrogen_bonds_accepted": 0, "angle_from_the_leaving_atom": 178}]}, {"point": "saddle 3", "what": "Between the two ends of its descents, Ge6–O5 breaks.", "unstable_mode_per_cm": "49i", "that_mode_mostly_changes": ["O5–Ge6"], "free_energy_at_25_C_kJ_per_mol": {"ωB97M-V": 49.6, "PBE0-D3(BJ)": 53.3, "r²SCAN-D4": 42.6, "LC-ωPBE-D3(BJ)": 57.7, "ωB97M-V in C-PCM": 49.8}, "energy_without_thermal_terms_by_ωB97M-V_kJ_per_mol": -24.6, "centre": "Ge6", "centre's_charge": 1.74, "centre's_neighbours": [{"atoms": "Ge6–O5", "group": "OH(Ge), which leaves", "length_ang": 2.482, "bond_order": 0.16, "charge": -0.83, "hydrogen_bonds_accepted": 0}, {"atoms": "Ge6–O7", "group": "OH", "length_ang": 1.764, "bond_order": 0.81, "charge": -0.87, "hydrogen_bonds_accepted": 0, "angle_from_the_leaving_atom": 86}, {"atoms": "Ge6–O8", "group": "OH", "length_ang": 1.78, "bond_order": 0.77, "charge": -0.86, "hydrogen_bonds_accepted": 0, "angle_from_the_leaving_atom": 78}, {"atoms": "Ge6–O9", "group": "OH", "length_ang": 1.798, "bond_order": 0.71, "charge": -0.83, "hydrogen_bonds_accepted": 2, "angle_from_the_leaving_atom": 80}, {"atoms": "Ge6–O10", "group": "O(N)", "length_ang": 1.835, "bond_order": 0.66, "charge": -0.64, "hydrogen_bonds_accepted": 0, "angle_from_the_leaving_atom": 174}]}, {"point": "the products' complex", "molecules": "GeH₇NO₅ + GeH₄O₄ + 2 H₂O", "free_energy_at_25_C_kJ_per_mol": {"ωB97M-V": 18.3, "PBE0-D3(BJ)": 18.3, "r²SCAN-D4": 5.3, "LC-ωPBE-D3(BJ)": 22.4, "ωB97M-V in C-PCM": 23.1}, "energy_without_thermal_terms_by_ωB97M-V_kJ_per_mol": -65.3, "centre": "Ge6", "centre's_charge": 1.72, "centre's_neighbours": [{"atoms": "Ge6–O5", "group": "OH(Ge), which leaves", "length_ang": 3.888, "bond_order": 0, "charge": -0.89, "hydrogen_bonds_accepted": 0}, {"atoms": "Ge6–O7", "group": "OH", "length_ang": 1.827, "bond_order": 0.66, "charge": -0.85, "hydrogen_bonds_accepted": 1}, {"atoms": "Ge6–O8", "group": "OH", "length_ang": 1.806, "bond_order": 0.73, "charge": -0.88, "hydrogen_bonds_accepted": 0}, {"atoms": "Ge6–O9", "group": "OH", "length_ang": 1.806, "bond_order": 0.7, "charge": -0.86, "hydrogen_bonds_accepted": 1}, {"atoms": "Ge6–O10", "group": "O(N)", "length_ang": 1.992, "bond_order": 0.46, "charge": -0.63, "hydrogen_bonds_accepted": 0}, {"atoms": "Ge6–O12", "group": "OH", "length_ang": 1.861, "bond_order": 0.61, "charge": -0.87, "hydrogen_bonds_accepted": 1}]}], "barrier": {"at_25_C_kJ_per_mol": {"ωB97M-V": 52.6, "PBE0-D3(BJ)": 53.3, "r²SCAN-D4": 47.3, "LC-ωPBE-D3(BJ)": 57.7, "ωB97M-V in C-PCM": 54.9}, "range_over_the_methods_kJ_per_mol": 10.4, "that_range_as_percent_of_ωB97M-V's_barrier": 20, "by_ωB97M-V_it_runs": "from the separate reactants to saddle 2", "its_parts_by_ωB97M-V_kJ_per_mol": {"energy_in_a_vacuum": -23.2, "the_continuum": 5.6, "zero_point_energy": 5.8, "thermal_enthalpy": -6.5, "minus_T_times_entropy": 70.9}, "the_same_rise_by_the_structures'_B3LYP-D4_kJ_per_mol": 42.4}, "rates": [{"celsius": 25, "barrier_by_ωB97M-V_kJ_per_mol": 52.6, "log10_of_the_rate_per_second_with_1_mol_per_L_of_etchant": {"ωB97M-V": 3.6, "PBE0-D3(BJ)": 3.5, "r²SCAN-D4": 4.5, "LC-ωPBE-D3(BJ)": 2.7, "ωB97M-V in C-PCM": 3.2}, "log10_of_the_dilute_rate_constant_from_the_separate_reactants_by_ωB97M-V_L_per_mol_s": 3.6}, {"celsius": 80, "barrier_by_ωB97M-V_kJ_per_mol": 65.9, "log10_of_the_rate_per_second_with_1_mol_per_L_of_etchant": {"ωB97M-V": 3.1, "PBE0-D3(BJ)": 3.1, "r²SCAN-D4": 4.7, "LC-ωPBE-D3(BJ)": 2.5, "ωB97M-V in C-PCM": 2.8}}], "another_path": {"mechanism": "associative: the centre takes a new group, and the bond breaks afterwards", "points": ["the reactants' complex", "saddle 1", "intermediate 1", {"point": "saddle 4", "what": "Between the two ends of its descents, Ge6–O5 breaks.", "unstable_mode_per_cm": "80i", "that_mode_mostly_changes": ["O5–Ge6"], "free_energy_at_25_C_kJ_per_mol": {"ωB97M-V": 59.1, "PBE0-D3(BJ)": 52.5, "r²SCAN-D4": 43.0, "LC-ωPBE-D3(BJ)": 59.3, "ωB97M-V in C-PCM": 58.4}, "energy_without_thermal_terms_by_ωB97M-V_kJ_per_mol": -12.8, "centre": "Ge6", "centre's_charge": 1.75, "centre's_neighbours": [{"atoms": "Ge6–O5", "group": "O(Ge), which leaves", "length_ang": 2.638, "bond_order": 0.13, "charge": -0.97, "hydrogen_bonds_accepted": 2}, {"atoms": "Ge6–O7", "group": "OH", "length_ang": 1.772, "bond_order": 0.79, "charge": -0.87, "hydrogen_bonds_accepted": 0, "angle_from_the_leaving_atom": 71}, {"atoms": "Ge6–O8", "group": "OH", "length_ang": 1.779, "bond_order": 0.76, "charge": -0.88, "hydrogen_bonds_accepted": 0, "angle_from_the_leaving_atom": 174}, {"atoms": "Ge6–O9", "group": "OH", "length_ang": 1.77, "bond_order": 0.78, "charge": -0.84, "hydrogen_bonds_accepted": 1, "angle_from_the_leaving_atom": 86}, {"atoms": "Ge6–O10", "group": "O(N)", "length_ang": 1.84, "bond_order": 0.65, "charge": -0.58, "hydrogen_bonds_accepted": 0, "angle_from_the_leaving_atom": 80}]}, "the products' complex"], "barrier_at_25_C_kJ_per_mol": {"ωB97M-V": 59.1, "PBE0-D3(BJ)": 52.5, "r²SCAN-D4": 47.7, "LC-ωPBE-D3(BJ)": 59.3, "ωB97M-V in C-PCM": 58.4}}, "net_reaction": {"about": "That bond's reaction with the neutral reagent, between separate molecules in the continuum with no explicit water, each at 1 mol/L but for water, which is pure. Against eight measured equilibria, ωB97M-V's net reactions are 28 kJ/mol (109%) too favourable for the four in which HF replaces a borate's OH, and 6 (47%) off on average for the rest.", "smiles": "NO + [OH][Ge]([OH])([OH])[O][Ge]([OH])([OH])[OH] >> N[O][Ge]([OH])([OH])[OH] + [OH][Ge]([OH])([OH])[OH]", "free_energy_at_25_C_kJ_per_mol": {"ωB97M-V": 6.5, "PBE0-D3(BJ)": 8.3, "r²SCAN-D4": 5.0, "LC-ωPBE-D3(BJ)": 8.6, "CCSD(T)": 6.0, "ωB97M-V in C-PCM": 10.7}, "energy_without_thermal_terms_by_ωB97M-V_kJ_per_mol": 16.2}, "other_saddles_or_held_points": {"about": "These are the structures' own B3LYP-D4 energies, with no thermal terms, above the reactants' complex. None is on the paths above.", "list": [{"between": ["intermediate 1", "an adduct"], "is_a_saddle": true, "energy_kJ_per_mol": 35.5, "changing_bonds_ang": ["Ge–O 2.93"]}, {"between": ["the products' complex", "an adduct"], "is_a_saddle": true, "energy_kJ_per_mol": 55.2, "changing_bonds_ang": ["O–Ge 2.57"]}, {"between": ["an adduct", "an adduct"], "is_a_saddle": true, "energy_kJ_per_mol": 68.8, "changing_bonds_ang": ["O–H 1.49", "O–H 1.49", "O–H 1.04", "O–H 1.23", "O–H 1.04", "O–H 1.19"]}]}, "starts_in_the_search": 10029, "series": ["Ge–OGe(OH)₃, with OH or F on the centre, in which what changes is the number of F groups on the centre", "Ge(OH)₃ bound to a bridge or a halogen, in which what changes is the group that leaves", "M(OH)₃–OM(OH)₃, in which what changes is the element M", "Ge(OH)₃–OGe(OH)₃ with each etchant"], "structures_ang": {"the separate cluster": ["O -1.713 0.677 0.645", "Ge -0.489 -0.357 1.429", "O 0.066 0.239 2.997", "O -1.063 -1.975 1.843", "O 0.837 -0.387 0.258", "Ge 0.955 0.186 -1.424", "O 2.352 1.255 -1.607", "O -0.570 0.955 -1.904", "O 1.410 -1.136 -2.508", "H -2.595 0.633 1.051", "H 0.411 1.146 2.950", "H -1.401 -2.460 1.071", "H 2.268 2.072 -1.087", "H -1.192 0.974 -1.143", "H 0.725 -1.821 -2.571"], "the reactants' complex": ["O 2.295 -1.269 -0.084", "Ge 1.465 0.063 -0.906", "O 2.246 1.626 -0.619", "O 1.489 -0.246 -2.632", "O -0.263 0.133 -0.409", "Ge -1.058 0.203 1.188", "O -2.789 0.003 0.979", "O -0.426 -1.005 2.304", "O -0.757 1.802 1.933", "O -1.936 -0.199 -2.562", "N -1.037 -0.720 -3.541", "O -3.484 -1.781 -0.923", "O 1.984 2.091 2.076", "O 2.254 -0.570 2.561", "H 2.380 -1.096 0.887", "H 2.232 1.869 0.341", "H 0.572 -0.454 -3.009", "H -3.038 -0.697 0.312", "H 0.548 -0.902 2.465", "H -1.302 -1.701 -3.684", "H -1.366 0.010 -1.782", "H -1.263 -0.228 -4.410", "H -1.151 2.529 1.423", "H -3.074 -2.649 -0.785", "H -2.964 -1.362 -1.647", "H 2.328 2.855 2.562", "H 1.000 2.141 2.129", "H 2.813 -0.863 3.297", "H 2.301 0.417 2.535"], "saddle 1": ["O 0.854 2.223 -2.417", "Ge 0.917 0.736 -1.476", "O 0.728 -0.677 -2.555", "O 2.437 0.685 -0.586", "O -0.519 0.557 -0.456", "Ge -0.980 1.010 1.184", "O -2.299 -0.060 1.723", "O 0.264 1.177 2.429", "O -1.625 2.665 0.937", "O 0.271 -1.441 1.770", "N -0.690 -2.378 1.412", "O -0.039 -3.027 -1.267", "O 2.571 -1.700 0.598", "O -0.492 4.140 -1.091", "H 0.351 2.946 -1.946", "H 1.486 -0.809 -3.148", "H 2.553 -0.208 -0.143", "H -3.131 0.119 1.252", "H 0.535 0.263 2.649", "H -1.832 3.128 1.766", "H 1.657 -1.672 1.041", "H -0.663 -3.207 2.024", "H -0.548 -2.690 0.421", "H -0.751 -3.412 -1.800", "H -1.628 -1.944 1.490", "H 0.225 -2.208 -1.745", "H 2.498 -2.378 -0.090", "H -1.216 4.505 -1.623", "H -0.935 3.657 -0.352"], "intermediate 1": ["O 0.910 2.114 -2.438", "Ge 0.895 0.608 -1.522", "O 0.702 -0.759 -2.668", "O 2.418 0.486 -0.627", "O -0.531 0.432 -0.509", "Ge -0.861 0.738 1.233", "O -2.517 0.160 1.677", "O 0.432 1.208 2.394", "O -1.350 2.508 0.938", "O -0.302 -1.139 1.700", "N -1.084 -2.148 1.134", "O 0.385 -2.995 -1.096", "O 2.213 -1.824 0.785", "O -0.263 4.030 -0.979", "H 0.477 2.857 -1.928", "H 1.428 -0.820 -3.311", "H 2.436 -0.356 -0.095", "H -3.175 0.836 1.450", "H 0.852 0.429 2.793", "H -1.446 2.996 1.770", "H 1.856 -2.419 0.097", "H -1.121 -2.947 1.783", "H -0.666 -2.478 0.225", "H 0.182 -3.812 -1.575", "H -2.050 -1.807 0.993", "H 0.471 -2.288 -1.778", "H 1.396 -1.541 1.258", "H -1.003 4.446 -1.446", "H -0.683 3.484 -0.258"], "saddle 2": ["O 0.106 0.698 3.355", "Ge -0.695 -0.167 2.032", "O -1.933 0.812 1.207", "O -1.417 -1.596 2.760", "O 0.542 -0.559 0.790", "Ge 1.507 0.900 -0.175", "O 2.562 -0.343 -0.927", "O 1.955 1.533 1.465", "O -0.111 1.402 -0.843", "O 2.420 2.248 -1.131", "N 1.559 3.255 -1.674", "O -2.357 -3.229 0.742", "O -1.204 -0.518 -2.447", "O -0.282 -2.269 -0.715", "H 0.863 1.179 2.948", "H -1.506 1.195 0.406", "H -1.819 -2.195 2.084", "H 2.440 -1.209 -0.508", "H 2.400 2.391 1.376", "H 0.099 2.261 -1.303", "H 0.150 -1.445 0.038", "H 1.794 4.129 -1.193", "H 1.853 3.376 -2.647", "H -3.240 -3.007 0.404", "H -2.385 -4.182 0.927", "H -0.819 0.247 -1.948", "H -0.762 -0.510 -3.310", "H -1.056 -2.686 -0.251", "H -0.664 -1.711 -1.462"], "intermediate 2": ["O 0.061 -0.493 3.531", "Ge -0.706 -1.011 2.029", "O -2.195 -0.140 1.674", "O -0.976 -2.745 2.261", "O 0.479 -0.776 0.685", "Ge 1.530 0.944 0.205", "O 3.013 -0.058 0.182", "O 0.936 1.491 1.818", "O 0.468 1.023 -1.245", "O 2.457 2.523 -0.193", "N 1.995 3.175 -1.382", "O -2.152 0.578 -0.916", "O -2.332 -1.997 -1.828", "O 0.239 -2.491 -1.192", "H 0.530 0.343 3.324", "H -2.227 0.164 0.725", "H -1.648 -3.101 1.657", "H 2.830 -0.956 0.499", "H 1.159 2.424 1.963", "H 0.763 1.867 -1.683", "H 0.401 -1.472 -0.071", "H 1.724 4.121 -1.098", "H 2.820 3.281 -1.981", "H -2.687 1.324 -1.226", "H -1.200 0.824 -1.075", "H -2.358 -1.041 -1.578", "H -2.527 -2.019 -2.776", "H 0.312 -3.389 -0.834", "H -0.710 -2.393 -1.477"], "saddle 3": ["O -1.299 -1.792 3.183", "Ge -0.992 -0.574 1.939", "O -0.877 1.052 2.630", "O -2.369 -0.771 0.835", "O 0.551 -0.828 1.078", "Ge 1.418 0.748 -0.632", "O 0.725 -0.348 -1.827", "O 2.906 0.227 0.195", "O 0.291 1.844 0.242", "O 2.165 1.986 -1.762", "N 1.744 3.325 -1.451", "O -2.367 1.534 -0.576", "O -1.254 -2.204 -1.272", "O 0.761 -3.329 0.180", "H -0.574 -1.870 3.824", "H -0.431 1.613 1.956", "H -2.486 0.057 0.291", "H 0.045 -0.993 -1.518", "H 2.687 -0.409 0.896", "H 0.557 2.736 -0.111", "H 0.685 -1.773 0.772", "H 2.604 3.844 -1.251", "H 1.373 3.703 -2.328", "H -2.382 1.363 -1.530", "H -1.422 1.715 -0.365", "H -1.844 -2.446 -2.001", "H -1.817 -1.794 -0.576", "H 0.042 -3.156 -0.470", "H 1.561 -3.460 -0.351"], "the products' complex": ["O -0.375 3.621 1.992", "Ge 0.221 2.263 1.020", "O 1.900 2.538 0.469", "O 0.086 0.888 2.129", "O -0.703 2.043 -0.467", "Ge -0.617 -1.837 -0.234", "O -1.671 -0.500 -0.901", "O -0.947 -3.610 -0.133", "O 0.797 -1.241 0.717", "O -1.755 -1.740 1.398", "N -2.340 -0.522 1.727", "O 0.197 -2.033 -1.896", "O 1.405 0.068 -3.050", "O 2.771 0.080 -0.649", "H -0.343 4.467 1.516", "H 2.482 2.855 1.180", "H 0.445 0.062 1.686", "H -1.615 -0.486 -1.869", "H -1.472 -3.819 0.656", "H 1.522 -0.872 0.146", "H 2.397 0.136 -1.559", "H -2.811 -0.110 0.905", "H -3.037 -0.676 2.468", "H -1.615 0.154 2.064", "H 0.735 -2.838 -1.941", "H 0.934 -0.736 -2.699", "H 1.873 -0.234 -3.842", "H -1.052 1.120 -0.574", "H 2.587 0.960 -0.258"], "saddle 4": ["O 1.319 2.061 -1.313", "Ge 1.576 0.271 -1.426", "O 3.311 -0.135 -1.329", "O 1.184 -0.291 -3.063", "O 0.588 -0.338 -0.143", "Ge -1.823 0.663 0.234", "O -1.977 -1.034 -0.252", "O -3.486 1.181 0.595", "O -1.381 1.871 -0.981", "O -1.099 0.973 1.897", "N 0.255 0.707 2.149", "O 0.416 -1.661 3.601", "O 1.050 -2.656 1.132", "O -1.371 0.610 -3.534", "H 1.647 2.554 -2.082", "H 3.675 0.023 -0.443", "H 0.258 -0.029 -3.301", "H -1.057 -1.321 -0.429", "H -3.983 0.522 1.105", "H -0.411 2.066 -1.044", "H 1.983 -2.900 1.040", "H 0.706 1.573 2.470", "H 0.685 0.331 1.227", "H -0.445 -2.018 3.867", "H 0.316 -0.054 2.871", "H 0.641 -2.127 2.753", "H 0.942 -1.823 0.593", "H -1.488 1.082 -2.681", "H -2.029 -0.102 -3.513"]}, "run_times": ["search by a learned potential (OrbMol-v2) plus a model of solvation (29 atoms): 674 s on 32 vCPUs (AMD EPYC).", "convergence of saddles, with the descents to their ends, by B3LYP-D4 in C-PCM water, in PySCF, 7 runs (29 atoms): 684 to 1,259 s each on 16 vCPUs (AMD EPYC, Intel Xeon).", "relaxation of the lowest candidates by B3LYP-D4 in C-PCM water, in PySCF, 4 runs (29 atoms): 601 to 1,078 s each on 16 vCPUs (AMD EPYC, Intel Xeon).", "vibrations by B3LYP-D4 in C-PCM water, in PySCF, 8 runs (29 atoms): 778 to 1,177 s each on 32 vCPUs (AMD EPYC, Intel Xeon).", "def2-TZVPD single points in PySCF, in four functionals in SMD water, and in ωB97M-V also in C-PCM and a vacuum, 10 runs (29 atoms): 829 to 1,102 s each on 8 vCPUs (AMD EPYC, Intel Xeon).", "search by a learned potential (OrbMol-v2) plus a model of solvation, 3 runs (11 to 15 atoms): 79 to 363 s each on 16 vCPUs (AMD EPYC).", "relaxation of the lowest candidates by B3LYP-D4 in C-PCM water, in PySCF (15 atoms): 366 s on 8 vCPUs (Intel Xeon).", "vibrations by B3LYP-D4 in C-PCM water, in PySCF (15 atoms): 256 s on 16 vCPUs (AMD EPYC).", "relaxation of the lowest candidates by B3LYP-D4 in C-PCM water, in PySCF, 4 runs (5 to 14 atoms): 22 to 145 s each on 4 vCPUs (AMD EPYC, Intel Xeon).", "vibrations by B3LYP-D4 in C-PCM water, in PySCF, 4 runs (5 to 14 atoms): 15 to 194 s each on 4 vCPUs (AMD EPYC, Intel Xeon).", "search by a learned potential (OrbMol-v2) plus a model of solvation, 2 runs (5 to 9 atoms): 72 to 198 s each on 4 vCPUs (AMD EPYC, Intel Xeon).", "def2-TZVPD single points in PySCF, in four functionals in SMD water, and in ωB97M-V also in C-PCM and a vacuum, 5 runs (5 to 15 atoms): 28 to 336 s each on 4 vCPUs (AMD EPYC)."]}